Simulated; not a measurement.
{"formula": "C13H15N2O5PS", "space_group": "P-1", "property": "spin–orbit splittings at the band edges", "method": {"name": "r²SCAN with spin–orbit coupling", "program": "dft", "known_error": "In our tests on 11 semiconductors with no atom heavier than tellurium, r²SCAN's split-off energies were typically 5% under the measured ones (in Carrier and Wei, arXiv:cond-mat/0403409), while its gaps are usually too narrow, and its spin splittings have had only one test against measurement (Sakano et al., arXiv:1205.3005)."}, "notes": ["The bands, and so the gap, were made self-consistent with spin–orbit coupling, with no atom moved.", "The crystal has an inversion, which with time reversal keeps every level twofold, so no band's spins are split.", "Coordinates of k are in the reciprocal axes of the conventional cell.", "The remaining notes are on the crystal's structure and ground state.", "In a crystal of molecules, the gap in r²SCAN+rVV10 was typically 35 to 45% narrower than by G₀W₀ in our tests."], "caution": "The crystal's structure or ground state is in some doubt; see the notes after the results.", "values": {"r²SCAN_gap_without_the_coupling_eV": 3.19, "r²SCAN_gap_with_the_coupling_eV": 3.19, "valence_top_at": "Γ", "conduction_bottom_at": "near k = (−0.38, 0.21, 0.58)", "valence_spin_splitting_meV": 0, "valence_spin_splitting_coefficient_α_eV_Å": 0, "conduction_spin_splitting_meV": 0, "conduction_spin_splitting_coefficient_α_eV_Å": 0}, "structure": {"cell": {"a": 7.103, "b": 7.475, "c": 15.515, "alpha": 92.91, "beta": 101.5, "gamma": 114.84}, "sites": [["C", "2i", 0.0939, 0.1018, 0.2416], ["C", "2i", 0.1243, 0.6753, 0.8708], ["C", "2i", 0.1036, 0.8219, 0.31], ["C", "2i", 0.1304, 0.0132, 0.3233], ["C", "2i", 0.1964, 0.1191, 0.4133], ["C", "2i", 0.204, 0.8096, 0.4611], ["C", "2i", 0.2728, 0.2834, 0.0156], ["C", "2i", 0.2351, 0.0051, 0.4828], ["C", "2i", 0.2431, 0.6978, 0.5251], ["C", "2i", 0.3071, 0.0898, 0.5727], ["C", "2i", 0.3129, 0.7849, 0.6134], ["C", "2i", 0.3446, 0.9805, 0.6373], ["C", "2i", 0.43, 0.8937, 0.1174], ["H", "2i", 0.0555, 0.7381, 0.2441], ["H", "2i", 0.1202, 0.5673, 0.9158], ["H", "2i", 0.1493, 0.3549, 0.3218], ["H", "2i", 0.1742, 0.8209, 0.9095], ["H", "2i", 0.1778, 0.155, 0.0441], ["H", "2i", 0.2139, 0.2584, 0.9437], ["H", "2i", 0.2372, 0.6836, 0.8309], ["H", "2i", 0.2225, 0.5486, 0.5049], ["H", "2i", 0.3338, 0.2424, 0.5898], ["H", "2i", 0.3925, 0.8669, 0.0448], ["H", "2i", 0.3467, 0.701, 0.6643], ["H", "2i", 0.4413, 0.3144, 0.0339], ["H", "2i", 0.4004, 0.0482, 0.7065], ["H", "2i", 0.4111, 1.024, 0.14], ["H", "2i", 0.4072, 0.0869, 0.8555], ["P", "2i", 0.3034, 0.5274, 0.1522], ["O", "2i", 0.0565, 0.0153, 0.1662], ["O", "2i", 0.1349, 0.7186, 0.3739], ["O", "2i", 0.251, 0.4569, 0.0482], ["O", "2i", 0.2209, 0.292, 0.4315], ["O", "2i", 0.2803, 0.7293, 0.1492], ["N", "2i", 0.0881, 0.3929, 0.1883], ["N", "2i", 0.1038, 0.2862, 0.2574], ["S", "2i", 0.4325, 0.4556, 0.7774]], "relaxed_in": "r²SCAN+rVV10", "starting_structure": "a measured one from the Crystallography Open Database"}, "ground_state": {"method": "r²SCAN+rVV10", "program": "dft", "energy_above_hull_meV_per_atom": 286, "magnetic_order": "none"}, "notes_on_the_results": {"notes": ["Without the coupling, neither edge is a threefold level that lies clear of the other bands, so no split-off energy is given.", "The remaining notes are on the crystal's structure and ground state.", "The crystal's relaxation moved far from the starting structure.", "Its volume ends 7% smaller than in the measured structure from which it began. The calculation leaves out thermal and zero-point expansion."]}, "run_times": {"this_property": ["r²SCAN single point, 2 runs (74 atoms): 12 s (18 k-points) and 31 s (60 k-points) on 16 vCPUs (AMD EPYC).", "r²SCAN single point with band energies, 3 runs (74 atoms, 18 k-points): from 13 s (bands at 15 k-points) to 28 s (bands at 67 k-points) on 16 vCPUs, summing to 61 s.", "r²SCAN+SOC single point with band energies (74 atoms, 18 k-points, with a search for the band edges over many further k-points): 34 s on 16 vCPUs (AMD EPYC).", "Together these used 37 vCPU-minutes."]}}